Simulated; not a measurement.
{"formula": "YCo4Al", "space_group": "P-6m2", "property": "optical response and colour of a metal", "method": {"name": "r²SCAN", "program": "dft", "known_error": "In our tests on 21 metals, its reflectance near 633 nm missed the measured one by 4 percentage points in the median, but by 19 to 28 in copper, TiN and AuAl₂, and in an earlier test by 38 in VN."}, "notes": ["The spectrum is that of independent particles, without local fields or spin–orbit coupling. The free electrons' damping isn't calculated, but taken as 0.1 eV. The transitions between bands are smeared by 0.1 eV, and their lifetimes, which would smooth peaks and dips, are left out.", "A reflectance is a flat surface's at normal incidence, and the colour is that of its mirror reflection in daylight. They and ε are means over polarisations. The film is free-standing and has that mean ε, and the sunlight is AM1.5G. The sphere is far smaller than the wavelength, and a value for a range is a mean over photon energy.", "These are the figures of the magnetic order that is given, and can change much with that order. The plasma energy and colour can be far off if the moments are false.", "The lowest plasmon is taken as the first energy at which ε₁ rises through zero with an ε₂ under 2, or under 5 if that zero is sharp. The strongest peak of energy loss can lie far higher. Over 8 eV ε₁ often grazes zero, so the plasmon can be many eV wide, and another zero could have counted. Its energy hasn't been tested against measurement.", "The remaining notes are on the crystal's structure and ground state.", "r²SCAN puts the magnetic metals Cr, Fe and Co too low in energy beside many of their compounds, so one that has been made can seem unstable, most of all where that element is among its competing phases.", "r²SCAN can give a metal moments that are too large, or that the real one lacks, and can choose the wrong order."], "structure": {"cell": {"a": 5.041, "c": 3.885}, "sites": [["Y", "1a", 0, 0, 0], ["Co", "1c", "1/3", "2/3", 0], ["Co", "3k", 0.497, 0.503, 0.5], ["Al", "1e", "2/3", "1/3", 0]], "relaxed_in": "r²SCAN", "starting_structure": "a calculated one from the Materials Project"}, "values": {"unscreened_plasma_energy_of_free_electrons_eV": 4.24, "least_unscreened_plasma_energy_over_polarisations_eV": 3.75, "polarisation_of_plasmon_and_onset": "along c", "lowest_plasmon_eV": 15.32, "interband_onset_eV": null, "reflectance_percent": {"450 nm": 58, "550 nm": 61, "633 nm": 63, "650 nm": 64}, "permittivity_at_633_nm": {"ε1": -8.2, "ε2": 19}, "interband_ε2": {"0.5 eV": 96, "0.75 eV": 66, "1 eV": 51, "1.25 eV": 30, "1.5 eV": 27, "2 eV": 18, "3 eV": 9.8, "5 eV": 7.4}, "plasmonic_quality_−ε1/ε2_at_633_nm": 0.44, "colour_CIELAB": {"L*": 82, "a*": -1, "b*": 3, "C*": 3}, "sunlight_absorbed_by_an_opaque_piece_percent": 34, "daylight_through_a_10_nm_film_percent": 24, "width_of_hyperbolic_range_eV": 0.0, "absorption_of_a_small_sphere_in_water_um2_per_um3": {"400 to 700 nm": 19, "700 to 1350 nm": 4.3}, "mean_interband_ε2_from_800_to_2500_nm": 51}, "ground_state": {"method": "r²SCAN", "program": "dft", "energy_above_hull_meV_per_atom": 76, "magnetic_order": "ferromagnetic"}, "notes_on_the_results": {"notes": ["The free electrons' plasma energy is 4.24 eV (3.7 across c and 5.1 along c). The plasmon is given for light polarised along c, where the crystal conducts best. That polarisation's ε₁ first rises through zero at 7.50 eV, but with an ε₂ of 3.0 that is too damped to count as a plasmon. With such a loss a zero counts only if its width is under a fifth of its energy, and this one's width is 2.21 eV. The lowest zero that is sharp, or has little loss, is the plasmon at 15.32 eV.", "For light polarised along c, the ε₂ of the transitions between bands is already over 1 at 0.3 eV, the lowest energy that is looked at, so no onset is given. A clear window, in which it stays under 1 just above the plasmon, is looked for only where the plasmon lies under 5 eV.", "The absorption of a small sphere of it in water has no strong, clear peak between 0.5 and 5 eV, but rises to 70 μm² per μm³ by 5 eV. The sphere's plasmon needs ε₁ near −3.5 and a small ε₂.", "From 7.51 eV to 7.72 eV, ε₁ is negative for one polarisation and positive for another. But to count as hyperbolic it has to be larger in size than ε₂ in both, and no such range is 0.05 eV wide. Within that stretch it comes nearest at 7.59 eV, where ε is −0.24 + 3.3i across c and 0.22 + 3.2i along c."]}, "run_times": {"this_property": ["r²SCAN single point with independent-particle optics (6 atoms, 1,300 k-points, 97 bands, k·p interpolation between the k-points, spin-polarised): 2.7 min on 4 vCPUs (AMD EPYC)."]}}